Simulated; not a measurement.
{"formula": "CaPu2Se4", "space_group": "I-42d", "property": "electric field gradients and quadrupole couplings", "method": {"name": "r²SCAN", "program": "dft", "known_error": "In our tests on 74 crystals, none a known magnet or with a U, 83 quadrupole couplings lay typically 10% from the measured ones, but small ones can be far off, and in four salts with nearly degenerate d orbitals Fe's Mössbauer splittings were mostly 1.6 to 3 times too large."}, "notes": ["The gradients are for atoms at rest. Vzz is the tensor's principal value of largest size. A coupling is the size of eQVzz/h, for the isotope's tabulated quadrupole moment Q (Stone, IAEA, INDC(NDS)-0833, 2021).", "Spin–orbit coupling is left out, which can move the gradients at and beside Pu. In our tests it moved some heavy elements' by next to nothing, and Bi's in Bi₂Se₃ by over half.", "The gradients are those of the magnetic state, whose order, uneven filling of the orbitals or slight distortion can give a site a gradient or an asymmetry that the structure's symmetry forbids. Where it makes a site's atoms differ, the largest is given. An NQR line leaves out the hyperfine field of that order, which would split it.", "The remaining notes are on the crystal's structure and ground state.", "A partly filled 5f shell has several states in r²SCAN, and a calculation can end in one that is up to 0.1 eV per atom above the lowest, with another gap and another ranking of the magnetic orders.", "r²SCAN puts the filled 5f levels of plutonium too high and the empty ones too low, so the real gap may be much wider than r²SCAN's.", "The ground state's two gaps alone don't show whether spin–orbit coupling has inverted the bands.", "With spin–orbit coupling a gap in r²SCAN is usually too narrow, unless the bands are inverted, so it needn't be nearer the real one than the gap without.", "r²SCAN can choose the wrong magnetic order, or give one to a crystal that really has none."], "caution": "Some of these results are doubtful; see the notes after them.", "structure": {"cell": {"a": 8.829, "c": 8.919}, "sites": [["Ca", "4a", 0, 0, 0], ["Pu", "8d", 0.3748, 0.25, 0.125], ["Se", "16e", 0.0746, 0.1773, 0.3055]], "relaxed_in": "r²SCAN", "starting_structure": "a calculated one from the Alexandria database"}, "values": {"sites": {"Ca": {"Vzz_1e21_V_per_m2": 1.68, "asymmetry": 0.0, "Vzz_axis": "along c", "isotope": "43Ca", "quadrupole_coupling_size_MHz": 1.66, "highest_NQR_line_MHz": 0.356}, "Pu": {"Vzz_1e21_V_per_m2": null}, "Se": {"Vzz_1e21_V_per_m2": -2.47, "asymmetry": 0.84}}}, "ground_state": {"method": "r²SCAN", "program": "dft", "energy_above_hull_meV_per_atom": 13, "magnetic_order": "ferromagnetic"}, "notes_on_the_results": {"notes": ["In 10²¹ V/m², Vzz comes out as +23.1 (asymmetry 0.38) at Pu. That isn't given as a value, since the f shell may be partly filled, and this calculation can't be relied on for which of its orbitals are filled.", "Where the asymmetry is near 1, Vzz's sign and axis say little.", "The remaining notes are on the crystal's structure and ground state.", "The ground state's moments on plutonium are the spins alone, without the orbital moments that spin–orbit coupling brings. The real moments on plutonium, and their order, may be quite different, or they may vanish."]}, "run_times": {"this_property": ["r²SCAN single point with electric field gradients (14 atoms, 192 k-points, spin-polarised): 2.2 min on 16 vCPUs (Intel Xeon)."]}}